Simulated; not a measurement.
{"formula": "V6WRe", "space_group": "P4/mmm", "property": "relaxed structure and formation energy", "method": {"name": "r²SCAN", "program": "dft", "known_error": "On magnetic metals in our tests, it missed measured formation enthalpies by 0.08 eV per atom and volumes by 2% on average. Its competing phases and elements may have used any of our builds. Put on one zero, their energies agreed within 0.13 meV per atom in nine of ten, but about one magnetic run in fifty ended in another state."}, "notes": ["A learned potential took the relaxation's first steps, and DFT finished it. No distortion of lower symmetry was looked for, except any that an order of spins or orbitals brings, so the crystal may be unstable against one.", "The values with spin–orbit coupling rest on a further run, with no atom moved and the spins started along c. All the others leave it out.", "The hull is built from a list of measured and predicted phases of these elements, in the same method. Most of those were relaxed by a learned potential and then loosely by DFT, which in a few left the potential's cell as it was.", "In our tests the cohesive energies of 22 transition metals missed by 0.4 eV per atom on average, and a compound carries its elements' errors in proportion.", "The states at the Fermi level are averaged over about 0.1 eV.", "A label such as V1 counts that element's sites, in the structure's order.", "The formation energy is relative to bcc V, bcc W and hcp Re.", "Our list of phases has no other structure of this formula, so none was compared."], "caution": "Some of these results are doubtful; see the notes after them.", "values": {"formation_energy_eV_per_atom": -0.177, "energy_above_hull_meV_per_atom": 9, "cohesive_energy_eV_per_atom": 5.62, "band_gap_eV": 0.0, "states_at_fermi_level_per_eV_per_atom": 1.12, "unenhanced_sommerfeld_coefficient_mJ_per_K2_per_mol_of_atoms": 2.63, "density_g_per_cm3": 10.25, "volume_Å3_per_atom": 13.68, "magnetic_order": "antiferromagnetic", "kind_of_order_is_decided_in_this_method": true, "net_moment_μB_per_formula_unit": 0.0, "formation_energy_with_spin_orbit_eV_per_atom": -0.168, "band_gap_with_spin_orbit_eV": 0.0, "states_at_fermi_level_with_spin_orbit_per_eV_per_atom": 1.11, "dimensions_of_bonding": 3, "is_polar": false, "nearest_neighbours_Å": {"V–Re": 2.6, "V–V": 2.6, "V–W": 2.62}, "neighbours": {"V1": "8 V at 2.60 Å, 2 W at 3.01 Å and 4 Re at 3.01 Å", "V2": "8 V at 2.62 Å, 2 Re at 3.01 Å and 4 W at 3.01 Å", "V3": "10 V (4 at 2.60 to 2.62 and 6 at 2.98 to 3.05 Å), 2 Re at 2.60 Å and 2 W at 2.62 Å", "W": "14 V (8 at 2.62 and 6 at 3.01 Å)", "Re": "14 V (8 at 2.60 and 6 at 3.01 Å)"}, "lowest_mixture_of_other_formulas": [{"formula": "V4Re", "space_group": "R-3m", "share_of_atoms": 0.625, "formation_energy_eV_per_atom": -0.262, "structure_is_from": "Alexandria"}, {"formula": "V2W", "space_group": "P-3m1", "share_of_atoms": 0.375, "formation_energy_eV_per_atom": -0.06, "structure_is_from": "Alexandria"}], "energy_above_that_mixture_meV_per_atom": 9}, "structure": {"cell": {"a": 4.262, "c": 6.027}, "sites": [["V", "1a", 0, 0, 0], ["V", "1d", 0.5, 0.5, 0.5], ["V", "4i", 0, 0.5, 0.2472], ["W", "1b", 0, 0, 0.5], ["Re", "1c", 0.5, 0.5, 0]], "relaxed_in": "r²SCAN", "before_relaxation": {"source": "a calculated one from the Open Quantum Materials Database", "space_group": "P4/mmm", "cell": {"a": 4.262, "c": 6.038}, "sites": [["V", "1a", 0, 0, 0], ["V", "1d", 0.5, 0.5, 0.5], ["V", "4i", 0, 0.5, 0.2471], ["W", "1b", 0, 0, 0.5], ["Re", "1c", 0.5, 0.5, 0]]}}, "notes_on_the_results": {"notes": ["The relaxed crystal is itself among the listed phases, one from OQMD.", "Only some starts reach its moments, and DFT often gives such a metal moments that the real one lacks, so this one's may not be real."]}, "run_times": {"relaxation_and_ground_state": ["The learned potential PET-OMat, first guess at the structure, which DFT may not use (8 atoms): 10 s on 4 vCPUs (AMD EPYC).", "r²SCAN single point, 17 runs: from 13 s (8 atoms, 256 k-points, light settings) to 82 s (16 atoms, 128 k-points, spin-polarised, light settings) on 4 vCPUs (Intel Xeon), summing to 8.8 min.", "r²SCAN single point, 2 runs (16 atoms, spin-polarised): 27 s (384 k-points) and 38 s (128 k-points, light settings) on 16 vCPUs (Intel Xeon).", "r²SCAN relaxation, 2 runs (8 atoms, 360 k-points): 11 s (4 steps) and 15 s (5 steps) on 4 vCPUs (Intel Xeon).", "r²SCAN relaxation (16 atoms, 384 k-points, spin-polarised, 4 steps): 39 s on 16 vCPUs (Intel Xeon).", "r²SCAN single point with band energies (16 atoms, 384 k-points, bands at 121 k-points, spin-polarised): 60 s on 16 vCPUs (Intel Xeon).", "r²SCAN single point with density of states, 2 runs (16 atoms, 147 k-points, 1,176-point k-mesh for the density of states, spin-polarised): 37 to 50 s each on 16 vCPUs (Intel Xeon).", "r²SCAN+SOC single point with density of states (16 atoms, 147 k-points, 1,176-point k-mesh for the density of states): 2.2 min on 16 vCPUs (Intel Xeon).", "Together these used 2.3 vCPU-hours."]}}